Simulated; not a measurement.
{"formula": "C15H15Br2NO4", "space_group": "P-1", "property": "band gap", "method": {"name": "HSE06, without phonons or spin–orbit coupling, but for the values that name the coupling", "program": "dft", "known_error": "In our tests on crystals of molecules or rare-gas atoms, HSE06's gap was 2 to 4.6 eV narrower than our G₀W₀'s and 3.8 narrower than one measured band gap, though 0.3 above one edge of absorption."}, "notes": ["Coordinates of k are in the reciprocal axes of the conventional cell."], "structure": {"cell": {"a": 6.872, "b": 10.629, "c": 11.43, "alpha": 99.59, "beta": 94.57, "gamma": 104.61}, "sites": [["C", "2i", 0.0646, 0.2941, 0.2395], ["C", "2i", 0.0753, 0.7682, 0.9716], ["C", "2i", 0.0927, 0.1701, -0.0081], ["C", "2i", 0.1194, 0.6834, 0.0592], ["C", "2i", 0.1405, 0.5348, 0.3229], ["C", "2i", 0.2057, 0.4046, 0.45], ["C", "2i", 0.217, 0.6173, 0.4305], ["C", "2i", 0.2196, 0.9496, 0.3868], ["C", "2i", 0.2254, 0.3, 0.5038], ["C", "2i", 0.2469, 0.7601, 0.4593], ["C", "2i", 0.2679, 0.868, 0.9553], ["C", "2i", 0.2599, 0.5367, 0.5132], ["C", "2i", 0.3008, 0.3302, 0.6245], ["C", "2i", 0.3371, 0.5654, 0.6337], ["C", "2i", 0.3558, 0.4612, 0.6882], ["H", "2i", -0.0192, 0.6089, 0.0662], ["H", "2i", 0.0417, 0.1054, 0.9043], ["H", "2i", 0.0901, 0.5567, 0.239], ["H", "2i", 0.1318, 0.1119, 0.0553], ["H", "2i", 0.1452, 0.9802, 0.4631], ["H", "2i", 0.152, 0.9715, 0.306], ["H", "2i", 0.1762, 0.7457, 0.1473], ["H", "2i", 0.1832, 0.1995, 0.4542], ["H", "2i", 0.2273, 0.2469, -0.0164], ["H", "2i", 0.2391, 0.9273, 0.8902], ["H", "2i", 0.2332, 0.6337, 0.0307], ["H", "2i", 0.3309, 0.934, 1.0411], ["H", "2i", 0.3802, 0.8167, 0.9265], ["H", "2i", 0.3813, 0.9996, 0.405], ["H", "2i", 0.3809, 0.6665, 0.6829], ["O", "2i", 0.0022, 0.6694, 0.8578], ["O", "2i", 0.0713, 0.185, 0.253], ["O", "2i", 0.1873, 0.8082, 0.3653], ["O", "2i", 0.3164, 0.8279, 0.5575], ["N", "2i", 0.1328, 0.4059, 0.3326], ["Br", "2i", 0.3263, 0.1878, 0.6984], ["Br", "2i", 0.4629, 0.5039, 0.8524]], "relaxed_in": "r²SCAN+rVV10", "starting_structure": "a measured one from the Crystallography Open Database"}, "values": {"band_gap_eV": 4.03, "gap_type": "direct", "valence_top_at": "zone-boundary point k = (−0.5, 0.5, 0.5)", "conduction_bottom_at": "zone-boundary point k = (−0.5, 0.5, 0.5)", "least_direct_gap_eV": 4.03, "band_gap_with_spin_orbit_eV": 4.02}, "ground_state": {"method": "r²SCAN+rVV10", "program": "dft", "energy_above_hull_meV_per_atom": 241, "band_gap_eV": 3.29, "magnetic_order": "none"}, "notes_on_the_results": {"notes": ["The gap with spin–orbit coupling is HSE06's, less the 0.01 eV that the coupling takes from the gap in r²SCAN on this structure."]}, "run_times": {"this_property": ["HSE06 single point with band energies (74 atoms, 12 k-points, bands at 6 k-points): 47 s on 32 vCPUs (Intel Xeon).", "r²SCAN single point, 2 runs (74 atoms): 7 s (12 k-points) and 19 s (60 k-points) on 16 vCPUs (AMD EPYC).", "r²SCAN single point with band energies, 3 runs (74 atoms, 12 k-points): from 13 s (bands at 24 k-points) to 33 s (bands at 84 k-points) on 16 vCPUs (AMD EPYC), summing to 63 s.", "r²SCAN+SOC single point with band energies (74 atoms, 12 k-points, with a search for the band edges over many further k-points): 28 s on 16 vCPUs (AMD EPYC).", "Together these used 56 vCPU-minutes.", "Of these, the runs added for a study of the band edges with spin–orbit coupling (methods run: r²SCAN, r²SCAN+SOC) used 31 vCPU-minutes.", "A calculation may also rest on runs that weren't added for it."]}}